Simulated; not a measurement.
{"formula": "AcON", "space_group": "C2/m", "property": "magnetic ground state among collinear orders", "method": {"name": "r²SCAN", "program": "dft", "known_error": "On insulators without a U in our tests, it told rightly whether a magnet has a net moment or is an antiferromagnet in 124 of 135, missed measured ordered moments by 0.4 μB on average, and gave an order to 9 of 22 that really have none."}, "notes": ["The moments are spins alone, and a site's is that within a sphere whose radius is about 0.4 of its atom's shortest bond.", "The values with spin–orbit coupling rest on a further run, with no atom moved and the spins started along c. All the others leave it out."], "caution": "Some of these results are doubtful; see the notes after them.", "values": {"magnetic_order": "antiferromagnetic", "kind_of_order_is_decided_in_this_method": true, "net_moment_μB_per_formula_unit": 0.0, "site_moments_μB": {"N": [0.26, -0.26]}, "with_spin_orbit": {"sizes_of_spin_moments_μB": {"N": 0.26}}, "without_it_on_the_same_k_points": {"sizes_of_spin_moments_μB": {"N": 0.26}}}, "structure": {"cell": {"a": 7.164, "b": 4.16, "c": 7.054, "beta": 84.43}, "sites": [["Ac", "4i", 0.1488, 0, 0.728], ["O", "4i", 0.1822, 0, 0.3743], ["N", "4i", 0.0643, 0.5, 0.0537]], "relaxed_in": "r²SCAN", "starting_structure": "a calculated one from the Alexandria database"}, "ground_state": {"method": "r²SCAN", "program": "dft", "energy_above_hull_meV_per_atom": 0}, "notes_on_the_results": {"notes": ["Spins are parallel out to 1.25 Å, and opposed in all of the N–N pairs at 3.40 Å and in all at 4.14 Å.", "This is the lowest state found from 17 collinear starts. With the two compared states relaxed and with the full k-points, this state lies 224 meV per N below parallel spins.", "A start with parallel spins that is relaxed from this order's structure ends 105 meV per N above it. So the larger difference holds a change of structure, and isn't only a coupling of the spins.", "Where a spin is spread over several atoms, as here, the gap in r²SCAN was typically about half of HSE06's in our tests."]}}